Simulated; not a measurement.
{"formula": "KY2CuS4", "space_group": "Cmcm", "property": "refractive index and optical absorption", "method": {"name": "r²SCAN by independent particles, moved to HSE06's gap, without excitons, local fields, phonons or spin–orbit coupling", "program": "dft", "known_error": "In our tests on 54 crystals with direct gaps over 1.2 eV, it missed the refractive index measured below the gap by 3% on average, while Abbe numbers were about a quarter too high, and absorption near the edge was often only half the measured."}, "notes": ["The onsets share the error of HSE06's gap. In our tests on 80 compounds of Cu or Ag, HSE06 missed the measured gap by 0.35 eV on average, and was usually too narrow.", "Coordinates of k are in the reciprocal axes of the conventional cell.", "The remaining notes are on the crystal's structure and ground state.", "r²SCAN puts Cu's and Ag's filled d levels too high, so such a compound's gap is typically 0.6 to 1.1 eV too narrow, and can close."], "caution": "Some of these results are doubtful; see the notes after them.", "structure": {"cell": {"a": 3.951, "b": 13.459, "c": 13.687}, "sites": [["K", "4c", 0, 0.1089, 0.25], ["Y", "8f", 0, 0.3655, 0.0627], ["Cu", "4c", 0, 0.8371, 0.25], ["S", "4a", 0, 0, 0], ["S", "4c", 0, 0.4304, 0.25], ["S", "8f", 0, 0.2631, 0.6117]], "relaxed_in": "r²SCAN", "starting_structure": "a measured one from the Crystallography Open Database"}, "values": {"refractive_index_at_long_wavelengths": 2.35, "electronic_permittivity": 5.52, "refractive_index_at_589_nm": 2.5, "refractive_index_at_589_nm_by_polarisation": {"along a": 2.5, "along b": 2.42, "along c": 2.58}, "birefringence_at_long_wavelengths": 0.128, "birefringence_at_589_nm": 0.158, "abbe_number": null, "onset_of_direct_absorption_at_1_per_μm_eV": 2.33, "onset_above_band_gap_eV": 0.39, "onset_of_direct_absorption_at_10_per_μm_eV": 3.72, "direct_absorption_at_589_nm_per_μm": 0, "efficiency_of_an_ideal_solar_cell_0.5_μm_thick_by_direct_absorption_percent": 9.6}, "ground_state": {"method": "r²SCAN", "program": "dft", "energy_above_hull_meV_per_atom": 0, "magnetic_order": "none"}, "notes_on_the_results": {"notes": ["Every transition is moved up by 0.79 eV, which makes the least direct gap 2.08 eV, as in HSE06. The band gap in HSE06 is 1.94 eV, and without phonons nothing is absorbed between the two.", "The transition across r²SCAN's least direct gap, at the zone-boundary point k = (0, 1, 0), is forbidden or nearly so: its Kane energy 2|p|²/m is under 0.01 eV. The first transition at that point whose mean Kane energy is 1 eV or more lies 2.05 eV higher.", "Some polarisation reaches 1 per μm at 2.27 eV, but from 3.03 to 3.27 eV none does, and only at 3.42 eV do they all. By axis, it is first reached at 3.40 eV along a, 2.27 eV along b and 2.64 eV along c. In between, the strongest absorption falls back to 0.83 per μm, at 3.24 eV.", "Up to 9 eV, the mean ε₂, smoothed, has peaks of 0.23 at 2.6 eV, 7.7 at 4.3 eV and 6.7 at 8.6 eV.", "The mean index rises by 0.1054 from 656 to 486 nm, for an Abbe number of 14.3, which doesn't count, since the crystal absorbs at or near those wavelengths.", "Sunlight (AM1.5G) offers 16.0 mA/cm² above the band gap of 1.94 eV, of which a film 500 nm thick on a mirror, with no reflection at its front, absorbs 6.5 by direct transitions. With only the radiative loss of a perfect absorber with that gap, a film's efficiency would be 9.6%.", "A weaker band lies below the main absorption, and the onset at 1 per μm may be either's."]}, "run_times": {"this_property": ["HSE06 single point with band energies (16 atoms, 40 k-points, bands at 2 k-points): 33 s on 16 vCPUs (AMD EPYC).", "r²SCAN single point with independent-particle optics, 2 runs (16 atoms, 48 k-points): 23 s (1 k-point for the optics, 44 empty bands) and 8.0 min (88 empty bands) on 4 vCPUs (AMD EPYC).", "Together these used 42 vCPU-minutes."]}}